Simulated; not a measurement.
{"formula": "Al2O3", "space_group": "Cmc2_1", "property": "Bader charges", "method": {"name": "r²SCAN, with Bader's analysis of the density", "program": "our DFT code", "known_error": "In our tests on over 100 crystals, our DFT code's and VASP's mean charges of an element differed by 0.01 e in the median, and by about 0.3 e at most, in perchlorates, where our DFT code's match a calculation with all the electrons."}, "notes": ["A Bader charge is not an oxidation state: in a salt it's usually smaller, and in an alloy it also counts how the atoms share the space.", "Our own script averages the atoms' charges, and gives any maximum of the density on a bond between two like atoms of a non-metal or metalloid to those atoms.", "The remaining notes are on the crystal's structure and ground state.", "The gap in r²SCAN is typically 20 to 30% too narrow, by our tests."], "structure": {"cell": {"a": 9.671, "b": 5.511, "c": 4.93}, "sites": [["Al", "8b", 0.1681, 0.1606, 0], ["O", "4a", 0, 0.2188, 0.0574], ["O", "8b", 0.2211, 0.1198, 0.6559]], "relaxed_in": "r²SCAN", "starting_structure": "a calculated one from the Alexandria database"}, "values": {"mean_charges_e": {"Al": 2.57, "O": -1.72}, "mean_basin_volumes_Å3": {"Al": 3.6, "O": 19.2}}, "ground_state": {"method": "r²SCAN", "program": "our DFT code", "energy_above_hull_meV_per_atom": 98, "magnetic_order": "none"}, "notes_on_the_results": {"notes": ["The remaining notes are on the crystal's structure and ground state.", "The crystal lies 98 meV per atom above another structure of this formula, a measured one (COD 2300448) in space group R-3c."]}, "run_times": {"this_property": ["Our DFT code, r²SCAN single point with Bader charges (10 atoms, 300 k-points): 13 s on 4 vCPUs (AMD EPYC)."]}}